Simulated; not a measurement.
{"formula": "FePdPt2", "space_group": "R3m", "property": "optical response and colour of a metal", "method": {"name": "r²SCAN", "program": "dft", "known_error": "In our tests on 21 metals, its reflectance near 633 nm missed the measured one by 4 percentage points in the median, but by 19 to 28 in copper, TiN and AuAl₂, and in an earlier test by 38 in VN."}, "notes": ["The spectrum is that of independent particles, without local fields or spin–orbit coupling. The free electrons' damping isn't calculated, but taken as 0.1 eV. The transitions between bands are smeared by 0.1 eV, and their lifetimes, which would smooth peaks and dips, are left out.", "A reflectance is a flat surface's at normal incidence, and the colour is that of its mirror reflection in daylight. They and ε are means over polarisations. The film is free-standing and has that mean ε, and the sunlight is AM1.5G. The sphere is far smaller than the wavelength, and a value for a range is a mean over photon energy.", "These are the figures of the magnetic order that is given, and can change much with that order. The plasma energy and colour can be far off if the moments are false.", "The lowest plasmon is taken as the first energy at which ε₁ rises through zero with an ε₂ under 2, or under 5 if that zero is sharp.", "The remaining notes are on the crystal's structure and ground state.", "r²SCAN puts the magnetic metals Cr, Fe and Co too low in energy beside many of their compounds, so one that has been made can seem unstable, most of all where that element is among its competing phases.", "r²SCAN can give a metal moments that are too large, or that the real one lacks, and can choose the wrong order."], "structure": {"cell": {"a": 2.752, "c": 26.713}, "sites": [["Fe", "3a", 0, 0, 0], ["Pd", "3a", 0, 0, 0.1667], ["Pt", "3a", 0, 0, 0.4113], ["Pt", "3a", 0, 0, 0.5887]], "relaxed_in": "r²SCAN", "starting_structure": "a calculated one from the Alexandria database"}, "values": {"unscreened_plasma_energy_of_free_electrons_eV": 6.51, "least_unscreened_plasma_energy_over_polarisations_eV": 4.03, "polarisation_of_plasmon_and_onset": "across c", "lowest_plasmon_eV": null, "interband_onset_eV": null, "reflectance_percent": {"450 nm": 61, "550 nm": 65, "633 nm": 67, "650 nm": 68}, "permittivity_at_633_nm": {"ε1": -11, "ε2": 22}, "interband_ε2": {"0.5 eV": 67, "0.75 eV": 63, "1 eV": 45, "1.25 eV": 40, "1.5 eV": 32, "2 eV": 21, "3 eV": 14, "5 eV": 5.7}, "plasmonic_quality_−ε1/ε2_at_633_nm": 0.53, "colour_CIELAB": {"L*": 85, "a*": 0, "b*": 3, "C*": 3}, "sunlight_absorbed_by_an_opaque_piece_percent": 29, "daylight_through_a_10_nm_film_percent": 20, "width_of_hyperbolic_range_eV": 0.0, "absorption_of_a_small_sphere_in_water_um2_per_um3": {"400 to 700 nm": 14, "700 to 1350 nm": 2.9}, "mean_interband_ε2_from_800_to_2500_nm": 48}, "ground_state": {"method": "r²SCAN", "program": "dft", "energy_above_hull_meV_per_atom": 70, "magnetic_order": "ferromagnetic"}, "notes_on_the_results": {"notes": ["The free electrons' plasma energy is 6.51 eV (7.4 across c and 4.0 along c). The plasmon is given for light polarised across c, where the crystal conducts best. That polarisation's ε₁ first rises through zero at 7.57 eV, but with an ε₂ of 3.6 that is too damped to count as a plasmon. With such a loss a zero counts only if its width is under a fifth of its energy, and this one's width is more than that energy. That polarisation has no plasmon up to 24 eV.", "For light polarised across c, the ε₂ of the transitions between bands is already over 1 at 0.3 eV, the lowest energy that is looked at, so no onset is given.", "At 633 nm, depending on the polarisation, it reflects 70% across c and 62% along c, a contrast of 8 points.", "The absorption of a small sphere of it in water has no strong, clear peak between 0.5 and 5 eV, but rises to 92 μm² per μm³ by 5 eV. The sphere's plasmon needs ε₁ near −3.5 and a small ε₂.", "From 0.53 eV to 1.28 eV, ε₁ is negative for one polarisation and positive for another, and that is the widest of several such stretches. But to count as hyperbolic it has to be larger in size than ε₂ in both, and no such range is 0.05 eV wide. Within that stretch it comes nearest at 0.64 eV, where ε is −114 + 86i across c and 17 + 66i along c.", "The remaining notes are on the crystal's structure and ground state.", "The crystal lies 70 meV per atom above another structure of this formula, one built by analogy with a form of FeNiPt₂, in space group P4/mmm."]}, "run_times": {"this_property": ["r²SCAN single point with independent-particle optics (4 atoms, 3,456 k-points, 79 bands, k·p interpolation between the k-points, spin-polarised): 2.5 min on 4 vCPUs (AMD EPYC)."]}}